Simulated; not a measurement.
{"formula": "Cu3TiO4", "space_group": "P2_1/c", "property": "infrared spectrum", "method": {"name": "r²SCAN+U (U = 1.4 eV on Ti), from the harmonic vibrations at Γ and the Born charges, with those charges from Berry phases, and with the electronic permittivity in HSE06", "program": "dft", "known_error": "In our tests of r²SCAN on 200 measured infrared and Raman lines of 41 crystals, half of the frequencies were within 1.6% and nine in ten within 7%, soft ones worst, but no intensity was compared with a measurement; none of those tests was on a magnet."}, "notes": ["In our tests HSE06's electronic permittivity was 5% below the measured one in MnO, and 7 to 25% below PBEsol+U's in four oxides.", "By symmetry, the optical modes are 9Ag + 9Bg, seen in Raman spectra alone; and 14Au + 13Bu, seen in infrared spectra alone.", "Only a few kinds of bond are examined in naming a mode's motion, so it may also stretch others.", "The magnetic order has less symmetry than the atoms, and the modes are averaged over its domains, so any splitting that it causes is left out.", "The lines are at their harmonic, transverse frequencies. Stability away from Γ wasn't calculated. Intensities are areas, averaged over directions and for a mole of the formula as it's written. A relative one has the largest as 100, and is null where symmetry forbids the line. Brackets give the direction of the field that is absorbed. Only the main shares of the kinetic energy are given.", "The remaining notes are on the crystal's structure and ground state.", "r²SCAN binds monovalent Cu in oxides too weakly against divalent Cu and the metal, by about 0.1 eV for each Cu atom in our test against measurement. So it makes Cu₂O unstable against CuO and Cu, though the real one is stable.", "r²SCAN+U can choose the wrong magnetic order, or give one to a crystal that really has none."], "caution": "The crystal's structure or ground state is in some doubt; see the notes after the results.", "structure": {"cell": {"a": 3.06, "b": 11.43, "c": 5.845, "beta": 116.87}, "sites": [["Cu", "2a", 0, 0, 0], ["Cu", "4e", 0.3042, 0.2493, 0.329], ["Ti", "2c", 0, 0, 0.5], ["O", "4e", 0.2447, 0.0931, 0.8057], ["O", "4e", 0.3552, 0.0891, 0.3425]], "relaxed_in": "r²SCAN+U (U = 1.4 eV on Ti)", "starting_structure": "a calculated one from the Materials Project"}, "values": {"infrared_active_lines": 27, "strongest_line_cm-1": 404, "its_intensity_km_per_mol": 1646, "total_intensity_km_per_mol": 6764, "highest_polar_longitudinal_frequency_cm-1": 733, "lines": [{"frequency_cm-1": 40, "symmetry": "Au (∥ b)", "relative_intensity": 0, "raman_active": false, "kinetic_energy": "Ti 39%, Cu 34%, O 27%"}, {"frequency_cm-1": 48, "symmetry": "Au (∥ b)", "relative_intensity": 0, "raman_active": false, "kinetic_energy": "Cu 39%, O 33%, Ti 28%"}, {"frequency_cm-1": 60, "symmetry": "Au (∥ b)", "relative_intensity": 0, "raman_active": false, "kinetic_energy": "Cu 96%"}, {"frequency_cm-1": 71, "symmetry": "Bg", "relative_intensity": null, "raman_active": true, "kinetic_energy": "Cu 100%"}, {"frequency_cm-1": 79, "symmetry": "Ag", "relative_intensity": null, "raman_active": true, "kinetic_energy": "Cu 86%"}, {"frequency_cm-1": 82, "symmetry": "Au (∥ b)", "relative_intensity": 0, "raman_active": false, "kinetic_energy": "Cu 82%"}, {"frequency_cm-1": 91, "symmetry": "Bu (⊥ b)", "relative_intensity": 27, "raman_active": false, "kinetic_energy": "Ti 61%, Cu 36%"}, {"frequency_cm-1": 94, "symmetry": "Bg", "relative_intensity": null, "raman_active": true, "kinetic_energy": "Cu 98%"}, {"frequency_cm-1": 100, "symmetry": "Ag", "relative_intensity": null, "raman_active": true, "kinetic_energy": "Cu 99%"}, {"frequency_cm-1": 101, "symmetry": "Bu (⊥ b)", "relative_intensity": 3, "raman_active": false, "kinetic_energy": "Cu 78%, Ti 19%"}, {"frequency_cm-1": 113, "symmetry": "Au (∥ b)", "relative_intensity": 0, "raman_active": false, "kinetic_energy": "Cu 65%, Ti 34%"}, {"frequency_cm-1": 127, "symmetry": "Bu (⊥ b)", "relative_intensity": 0, "raman_active": false, "kinetic_energy": "Cu 81%"}, {"frequency_cm-1": 135, "symmetry": "Bu (⊥ b)", "relative_intensity": 6, "raman_active": false, "kinetic_energy": "Cu 71%, O 17%"}, {"frequency_cm-1": 140, "symmetry": "Au (∥ b)", "relative_intensity": 0, "raman_active": false, "kinetic_energy": "Cu 51%, Ti 27%, O 22%"}, {"frequency_cm-1": 163, "symmetry": "Ag", "relative_intensity": null, "raman_active": true, "kinetic_energy": "Cu 58%, O 42%"}, {"frequency_cm-1": 173, "symmetry": "Bu (⊥ b)", "relative_intensity": 13, "raman_active": false, "kinetic_energy": "Cu 64%, O 30%"}, {"frequency_cm-1": 204, "symmetry": "Bg", "relative_intensity": null, "raman_active": true, "kinetic_energy": "O 77%, Cu 23%"}, {"frequency_cm-1": 207, "symmetry": "Au (∥ b)", "relative_intensity": 2, "raman_active": false, "kinetic_energy": "O 50%, Cu 31%, Ti 19%"}, {"frequency_cm-1": 236, "symmetry": "Bu (⊥ b)", "relative_intensity": 40, "raman_active": false, "kinetic_energy": "O 43%, Cu 31%, Ti 26%"}, {"frequency_cm-1": 253, "symmetry": "Bg", "relative_intensity": null, "raman_active": true, "kinetic_energy": "Cu 60%, O 40%"}, {"frequency_cm-1": 266, "symmetry": "Bu (⊥ b)", "relative_intensity": 5, "raman_active": false, "kinetic_energy": "Ti 43%, O 35%, Cu 22%"}, {"frequency_cm-1": 283, "symmetry": "Ag", "relative_intensity": null, "raman_active": true, "kinetic_energy": "O 75%, Cu 25%"}, {"frequency_cm-1": 291, "symmetry": "Au (∥ b)", "relative_intensity": 1, "raman_active": false, "kinetic_energy": "Cu 44%, O 37%, Ti 19%"}, {"frequency_cm-1": 309, "symmetry": "Bu (⊥ b)", "relative_intensity": 64, "raman_active": false, "kinetic_energy": "O 70%, Cu 16%", "motion": "stretches Ti–O"}, {"frequency_cm-1": 324, "symmetry": "Bg", "relative_intensity": null, "raman_active": true, "kinetic_energy": "O 97%", "motion": "stretches Cu–O"}, {"frequency_cm-1": 334, "symmetry": "Au (∥ b)", "relative_intensity": 0, "raman_active": false, "kinetic_energy": "O 63%, Ti 21%, Cu 16%", "motion": "stretches Ti–O"}, {"frequency_cm-1": 339, "symmetry": "Ag", "relative_intensity": null, "raman_active": true, "kinetic_energy": "O 85%, Cu 15%", "motion": "stretches Cu–O"}, {"frequency_cm-1": 363, "symmetry": "Bu (⊥ b)", "relative_intensity": 14, "raman_active": false, "kinetic_energy": "O 67%, Cu 30%", "motion": "stretches Cu–O"}, {"frequency_cm-1": 374, "symmetry": "Au (∥ b)", "relative_intensity": 5, "raman_active": false, "kinetic_energy": "Cu 46%, O 35%, Ti 20%"}, {"frequency_cm-1": 394, "symmetry": "Au (∥ b)", "relative_intensity": 2, "raman_active": false, "kinetic_energy": "Ti 48%, O 48%"}, {"frequency_cm-1": 397, "symmetry": "Ag", "relative_intensity": null, "raman_active": true, "kinetic_energy": "O 99%", "motion": "stretches Ti–O"}, {"frequency_cm-1": 398, "symmetry": "Bg", "relative_intensity": null, "raman_active": true, "kinetic_energy": "O 99%", "motion": "stretches Ti–O"}, {"frequency_cm-1": 404, "symmetry": "Bu (⊥ b)", "relative_intensity": 100, "raman_active": false, "kinetic_energy": "Ti 52%, O 34%", "motion": "stretches Ti–O"}, {"frequency_cm-1": 457, "symmetry": "Bu (⊥ b)", "relative_intensity": 34, "raman_active": false, "kinetic_energy": "O 83%", "motion": "stretches Cu–O"}, {"frequency_cm-1": 465, "symmetry": "Au (∥ b)", "relative_intensity": 7, "raman_active": false, "kinetic_energy": "O 84%", "motion": "stretches Cu–O and Ti–O"}, {"frequency_cm-1": 511, "symmetry": "Ag", "relative_intensity": null, "raman_active": true, "kinetic_energy": "O 100%", "motion": "stretches Cu–O"}, {"frequency_cm-1": 531, "symmetry": "Bg", "relative_intensity": null, "raman_active": true, "kinetic_energy": "O 96%", "motion": "stretches Cu–O"}, {"frequency_cm-1": 602, "symmetry": "Au (∥ b)", "relative_intensity": 29, "raman_active": false, "kinetic_energy": "O 85%", "motion": "stretches Cu–O"}, {"frequency_cm-1": 614, "symmetry": "Bg", "relative_intensity": null, "raman_active": true, "kinetic_energy": "O 100%", "motion": "stretches Cu–O"}, {"frequency_cm-1": 633, "symmetry": "Bu (⊥ b)", "relative_intensity": 1, "raman_active": false, "kinetic_energy": "O 83%", "motion": "stretches Cu–O"}, {"frequency_cm-1": 652, "symmetry": "Ag", "relative_intensity": null, "raman_active": true, "kinetic_energy": "O 84%, Cu 16%", "motion": "stretches Cu–O"}, {"frequency_cm-1": 654, "symmetry": "Au (∥ b)", "relative_intensity": 41, "raman_active": false, "kinetic_energy": "O 85%", "motion": "stretches Cu–O"}, {"frequency_cm-1": 693, "symmetry": "Bu (⊥ b)", "relative_intensity": 13, "raman_active": false, "kinetic_energy": "O 84%", "motion": "stretches Cu–O"}, {"frequency_cm-1": 715, "symmetry": "Ag", "relative_intensity": null, "raman_active": true, "kinetic_energy": "O 100%", "motion": "stretches Cu–O and Ti–O"}, {"frequency_cm-1": 745, "symmetry": "Bg", "relative_intensity": null, "raman_active": true, "kinetic_energy": "O 89%", "motion": "stretches Cu–O"}]}, "ground_state": {"method": "r²SCAN+U", "program": "dft", "energy_above_hull_meV_per_atom": 65, "magnetic_order": "antiferromagnetic"}, "notes_on_the_results": {"notes": ["The Born charges, as means over directions and each element's atoms, are 1.12 for Cu, 5.85 for Ti and −2.31 for O. A line's dipole needn't follow from the mean Born charges, since their principal values run from 0.54 to 2.92 for Cu, from 4.32 to 7.31 for Ti and from −3.45 to −1.55 for O.", "The remaining notes are on the crystal's structure and ground state.", "Started from a learned potential's guess instead, DFT relaxes the crystal into another form, with space group Pnnm and 11.72 Å³ per atom, which is 29 meV per atom lower.", "Another structure of this formula, one from the Materials Project in space group Pnnm, lies 29 meV per atom below the crystal.", "The crystal has moments on Cu, which has no U, and in our tests on such compounds the gap in r²SCAN+U was typically a third of HSE06's."]}, "run_times": {"this_property": ["r²SCAN+U finite-difference Γ-point phonons with their ground state (32 atoms, 60 k-points, spin-polarised): 26 min on 16 vCPUs (AMD EPYC).", "r²SCAN+U single point with Berry-phase polarisation, 49 runs (32 atoms, 168 k-points, spin-polarised): 74 s to 3.2 min each on 16 vCPUs (AMD EPYC), summing to 2.2 h.", "HSE06 single point (32 atoms, 24 k-points, spin-polarised): 2.1 min on 16 vCPUs (AMD EPYC).", "HSE06 DFPT permittivity and Born charges with their ground state (32 atoms, 24 k-points, further k-points of its own for the field's response, spin-polarised): 20 min on 32 vCPUs (AMD EPYC).", "Together these used 53 vCPU-hours."]}}